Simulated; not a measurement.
{"formula": "Ba2HfTiN4", "space_group": "P4mm", "property": "Bader charges", "method": {"name": "r²SCAN, with Bader's analysis of the density", "program": "our DFT code", "known_error": "In our tests on over 100 crystals, our DFT code's and VASP's mean charges of an element differed by 0.01 e in the median, and by about 0.3 e at most, in perchlorates, where our DFT code's match a calculation with all the electrons."}, "notes": ["Sites are numbered by element in the order of the structure's list, and are given only where an element's atoms differ by 0.05 e or more.", "A Bader charge is not an oxidation state: in a salt it's usually smaller, and in an alloy it also counts how the atoms share the space.", "Our own script averages the atoms' charges, and gives any maximum of the density on a bond between two like atoms of a non-metal or metalloid to those atoms.", "The values leave out spin–orbit coupling.", "The remaining notes are on the crystal's structure and ground state.", "The gap in r²SCAN is typically 20 to 30% too narrow, by our tests."], "structure": {"cell": {"a": 4.055, "c": 8.242}, "sites": [["Ba", "1a", 0, 0, 0], ["Ba", "1b", 0.5, 0.5, 0.3194], ["Hf", "1a", 0, 0, 0.5911], ["Ti", "1b", 0.5, 0.5, 0.7571], ["N", "1a", 0, 0, 0.3499], ["N", "1b", 0.5, 0.5, 0.976], ["N", "2c", 0.5, 0, 0.6834]], "relaxed_in": "r²SCAN", "starting_structure": "a calculated one from the Open Quantum Materials Database"}, "values": {"mean_charges_e": {"Ba": 1.4, "Hf": 2.26, "Ti": 1.96, "N": -1.75}, "charges_of_unlike_sites_e": {"N1": -1.81, "N2": -1.63, "N3": -1.78}, "mean_basin_volumes_Å3": {"Ba": 24.9, "Hf": 11.5, "Ti": 8.3, "N": 16.5}}, "ground_state": {"method": "r²SCAN", "program": "our DFT code", "energy_above_hull_meV_per_atom": 6, "magnetic_order": "none"}, "run_times": {"this_property": ["Our DFT code, r²SCAN single point with Bader charges (8 atoms, 294 k-points): 12 s on 4 vCPUs (AMD EPYC)."]}}